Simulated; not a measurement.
{"formula": "Ca2Pd3Ag", "space_group": "P6_3/mmc", "property": "relaxed structure and formation energy", "method": {"name": "r²SCAN", "program": "dft", "known_error": "On alloys and other crystals with few anions or none in our tests, it missed measured formation enthalpies by 0.05 eV per atom and volumes by 1.5% on average. Its competing phases and elements may have used any of our builds. Put on one zero, their energies agreed within 0.13 meV per atom in nine of ten, but about one magnetic run in fifty ended in another state."}, "notes": ["A learned potential took the relaxation's first steps, and DFT finished it. No distortion of lower symmetry was looked for, except any that an order of spins or orbitals brings, so the crystal may be unstable against one.", "The hull is built from a list of measured and predicted phases of these elements, in the same method. Most of those were relaxed by a learned potential and then loosely by DFT, which in a few left the potential's cell as it was.", "In our tests the cohesive energies of 22 transition metals missed by 0.4 eV per atom on average, and a compound carries its elements' errors in proportion.", "The states at the Fermi level are averaged over about 0.1 eV.", "The formation energy is relative to fcc Ca, fcc Pd (ferromagnetic in r²SCAN, unlike the real metal; the moments lower that metal by about 10 meV per Pd atom) and fcc Ag."], "values": {"formation_energy_eV_per_atom": -0.607, "energy_above_hull_meV_per_atom": 11, "cohesive_energy_eV_per_atom": 3.83, "band_gap_eV": 0.0, "states_at_fermi_level_per_eV_per_atom": 0.39, "unenhanced_sommerfeld_coefficient_mJ_per_K2_per_mol_of_atoms": 0.93, "density_g_per_cm3": 7.21, "volume_Å3_per_atom": 19.48, "magnetic_order": "none", "dimensions_of_bonding": 3, "is_polar": false, "nearest_neighbours_Å": {"Pd–Pd": 2.71, "Pd–Ag": 2.74, "Ca–Pd": 3.2}, "neighbours": {"Ca": "9 Pd (3 at 3.20 and 6 at 3.21 Å), 3 Ag at 3.24 Å and 4 Ca (1 at 3.26 and 3 at 3.40 Å)", "Pd": "4 Pd (2 at 2.71 and 2 at 2.81 Å), 2 Ag at 2.74 Å and 6 Ca (2 at 3.20 and 4 at 3.21 Å) [icosahedron]", "Ag": "6 Pd at 2.74 Å and 6 Ca at 3.24 Å [icosahedron]"}, "lowest_mixture_of_other_formulas": [{"formula": "CaPd2", "space_group": "Fd-3m", "share_of_atoms": 0.6, "formation_energy_eV_per_atom": -0.716, "structure_is_from": "the Materials Project"}, {"formula": "Ca2Pd2Ag", "space_group": "Immm", "share_of_atoms": 0.25, "formation_energy_eV_per_atom": -0.609, "structure_is_from": "the Materials Project"}, {"formula": "Ca2Ag7", "space_group": "Cmcm", "share_of_atoms": 0.15, "formation_energy_eV_per_atom": -0.218, "structure_is_from": "the Materials Project"}], "energy_above_that_mixture_meV_per_atom": 8}, "structure": {"cell": {"a": 5.527, "c": 8.833}, "sites": [["Ca", "4f", "1/3", "2/3", 0.0657], ["Pd", "6h", 0.8303, 0.6606, 0.25], ["Ag", "2a", 0, 0, 0]], "relaxed_in": "r²SCAN", "before_relaxation": {"source": "a calculated one from the Alexandria database", "space_group": "P6_3/mmc", "cell": {"a": 5.582, "c": 8.896}, "sites": [["Ca", "4f", "1/3", "2/3", 0.0658], ["Pd", "6h", 0.8297, 0.6594, 0.25], ["Ag", "2a", 0, 0, 0]]}}, "notes_on_the_results": {"notes": ["The crystal lies 11 meV per atom above another structure of this formula, one built by analogy with a form of Ca₂Pd₃Cu, in space group R-3m. That structure has a formation energy of −0.617 eV per atom and 19.4 Å³ per atom, and is listed with 6 atoms in its primitive cell. On its own mesh of k-points, that structure's gap is zero in r²SCAN.", "The relaxed crystal is itself among the listed phases, one from Alexandria.", "No lower state came from starting with parallel spins."]}, "run_times": {"relaxation_and_ground_state": ["The learned potential PET-MAD, first guess at the structure, which DFT may not use (12 atoms): 17 s on 4 vCPUs (AMD EPYC).", "r²SCAN single point, 5 runs (12 atoms): from 8 s (196 k-points, light settings) to 23 s (486 k-points) on 4 vCPUs, summing to 73 s.", "r²SCAN relaxation (12 atoms, 245 k-points, 5 steps): 13 s on 4 vCPUs (AMD EPYC).", "r²SCAN single point with band energies (12 atoms, 245 k-points, bands at 95 k-points): 45 s on 4 vCPUs (Intel Xeon 6975P-C).", "Together these used 9.9 vCPU-minutes."]}}